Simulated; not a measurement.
{"formula": "Ba2YScS5", "space_group": "Cmc2_1", "property": "electronic permittivity and Born charges", "method": {"name": "HSE06 perturbation theory, with the ions held, on the structure from r²SCAN+rVV10", "program": "dft", "known_error": "In our tests of HSE06 on 19 crystals without moments, the electronic permittivity was typically 2% from the measured one, and at worst 35% too low."}, "notes": ["The indices and the reflectance, at normal incidence, hold well below the gap and above the vibrations, and the polarisability is by Clausius and Mossotti's relation. A single permittivity is a mean over directions, and the single index and the reflectance follow from the mean electronic permittivity. The principal indices are listed lowest first, and the birefringence is their spread.", "Tensors have x along a and y in the plane of a and b, and a Born tensor is that of the atom at its site's listed position, with a row for each direction of the field. An element's sites are numbered in the structure's order.", "The structure's stability wasn't tested in HSE06.", "The remaining notes are on the crystal's structure and ground state.", "The gap in r²SCAN+rVV10 is typically 20 to 30% too narrow, by our tests."], "caution": "Some of these results are doubtful; see the notes after them.", "values": {"electronic_permittivity": 5.18, "refractive_index": 2.28, "principal_refractive_indices": [2.23, 2.27, 2.327], "birefringence": 0.096, "reflectance_below_the_gap": 0.152, "electronic_polarisability_Å3_per_formula_unit": 32.5, "electronic_permittivity_tensor": [[5.15, 0, 0], [0, 5.41, 0], [0, 0, 4.97]], "born_charges_e": [{"site": "Ba1", "mean": 2.65, "tensor": [[2.41, 0, 0], [0, 2.64, 0.13], [0, 0.29, 2.9]]}, {"site": "Ba2", "mean": 2.67, "tensor": [[2.71, 0, 0], [0, 2.61, 0.01], [0, 0.19, 2.7]]}, {"site": "Y", "mean": 3.72, "tensor": [[4.39, 0, 0], [0, 4.05, -0.19], [0, -0.14, 2.72]]}, {"site": "Sc", "mean": 3.24, "tensor": [[2.99, 0, 0], [0, 3.81, -0.01], [0, 0.12, 2.91]]}, {"site": "S1", "mean": -2.3, "tensor": [[-2.8, 0, 0], [0, -2.44, 0], [0, 0.03, -1.65]]}, {"site": "S2", "mean": -2.6, "tensor": [[-3.2, 0, 0], [0, -2.0, 0.04], [0, 0.02, -2.59]]}, {"site": "S3", "mean": -2.5, "tensor": [[-2.64, 0, 0], [0, -2.67, 0.06], [0, -0.03, -2.19]]}, {"site": "S4", "mean": -2.58, "tensor": [[-1.85, 0, 0], [0, -3.73, -0.16], [0, -0.32, -2.17]]}, {"site": "S5", "mean": -2.3, "tensor": [[-2.0, 0, 0], [0, -2.27, -0.01], [0, 0.09, -2.63]]}]}, "structure": {"cell": {"a": 4.187, "b": 17.012, "c": 13.14}, "sites": [["Ba", "4a", 0, 0.1066, 0], ["Ba", "4a", 0, 0.1425, 0.3844], ["Y", "4a", 0, 0.2121, 0.673], ["Sc", "4a", 0, 0.4736, 0.2348], ["S", "4a", 0, 0.0517, 0.64], ["S", "4a", 0, 0.2832, 0.0375], ["S", "4a", 0, 0.3234, 0.3059], ["S", "4a", 0, 0.3726, 0.6905], ["S", "4a", 0, 0.4899, 0.9119]], "relaxed_in": "r²SCAN+rVV10", "starting_structure": "a calculated one from the Alexandria database"}, "ground_state": {"method": "r²SCAN+rVV10", "program": "dft", "energy_above_hull_meV_per_atom": 56, "magnetic_order": "none"}, "notes_on_the_results": {"notes": ["Those differ slightly, which adds to the error of any difference between the runs, and can by itself fail a check.", "The field's k-mesh was a little too coarse. So HSE06's response is corrected by two thirds of the change that r²SCAN shows from that mesh to a converged one, since HSE06's electronic permittivity changed by about that share in our tests. Uncorrected, the mean electronic permittivity is 5.09."]}, "run_times": {"this_property": ["HSE06 single point (18 atoms, 10 k-points): 23 s on 16 vCPUs (Intel Xeon).", "HSE06 DFPT permittivity and Born charges with their ground state (18 atoms, 10 k-points): 9.8 min on 32 vCPUs (Intel Xeon).", "r²SCAN DFPT permittivity and Born charges with their ground state (18 atoms, 10 k-points): 82 s on 16 vCPUs (Intel Xeon).", "r²SCAN DFPT permittivity and Born charges with their ground state (18 atoms, 40 k-points, further k-points of its own for the field's response): 17 s on 16 vCPUs (AMD EPYC).", "Together these used 5.8 vCPU-hours."]}}